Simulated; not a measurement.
{"material": "bilayer HfTe₂", "family": "van der Waals bilayers", "design": {"layer": "HfTe2"}, "joint": "bilayer HfTe₂", "method": "Two layers in vacuum, at 0 K, with their atoms and lattice relaxed in r²SCAN+rVV10 (PAW, 500 eV, and 700 eV for the lattice). They are also pressed up to 1.2 Å closer and relaxed again, and the lower minimum is kept. Stiffnesses are those between the layers' centres of mass, with each plane of atoms free to move as a whole, and that for shear is the mean of two directions. The parted layers keep the joint's lattice. Where a crystal has two unlike gaps that alternate, only one is calculated. Band gaps are found on a k-mesh, where any spin–orbit shift is r²SCAN's, and any shift to HSE06 is interpolated from a mesh that may be coarser. Energies and forces have no spin–orbit coupling or dipole correction. No other stacking, magnetic order or charge-density wave is sought.", "check_against_measurements": {"summary": "Against the shear modes of few-layer graphene, hBN and 18 stacks of chalcogenides, measured by Raman scattering or pump and probe, the mean shear stiffness was 38% off in a change between two of them, and it met the check's bar only without Bi₂Te₃ (Zhao et al., 2014), which had been set aside beforehand. It was too low in every case, and by 26 to 62% in the tellurides, among them MnBi₂Te₄ (Bartram et al., 2022), the only magnet or ternary, and one crystal's softer direction was threefold off (Froehlicher et al., 2017). Against breathing modes the normal stiffness was too low in 17 of 20 crystals, and most of its error is from Bi₂Te₃ and MnBi₂Te₄, whose measurements others contradict. The gap was 0.15 Å wider on average than 26 bulk crystals' (Crystallography Open Database), or 0.08 Å without the four whose outermost atoms are pnictogens. The work of separation missed its bar, and at 0.19 J/m² off in a change did no better than predicting none.", "properties": {"shear stiffness": {"bar": "met", "least_change_taken_as_resolved": "40%"}, "normal stiffness": {"bar": "missed, with an error in a change of 76% on all 20 crystals, against a bar of 28%, and 104% for predicting no change", "least_change_taken_as_resolved": "80%"}, "gap between the layers": {"bar": "missed, with an error in a change of 0.33 Å, against a bar of 0.15, and 0.64 for predicting no change", "least_change_taken_as_resolved": "0.35 Å"}}, "failed": {"work of separation": "an error in a change of 0.19 J/m², against a bar of 0.10 and 0.19 for predicting no change"}}, "start": "The layers began as they lie in a library's structure of the crystal, which a learned potential had relaxed. Their gap began at 3.55 Å. Once relaxed, they were pressed 1.2 Å closer and relaxed again, which led to the same energy, within 0.002 J/m².", "spins": "The calculation has no spin polarisation.", "k_mesh": [16, 16], "values": {"normal_stiffness_GPa_per_nm": 52.5, "breathing_mode_per_cm": 23.7, "breathing_mode_share_of_rigid_motion": 1.0, "shear_stiffness_GPa_per_nm": 19.5, "shear_modes_per_cm": [14.4, 14.4], "gap_between_outermost_nuclei_angstrom": 3.288, "nearest_atoms": "Te–Te", "nearest_distance_angstrom": 4.01, "work_of_separation_J_per_m2": 0.309, "rigid_pull_angstrom_and_J_per_m2": [[-0.36, 0.0505], [-0.18, 0.0106], [0.0, 0.0], [0.18, 0.0075], [0.36, 0.0253], [0.54, 0.0484], [0.72, 0.0735], [0.9, 0.0984], [1.08, 0.1219]], "one_layer_as_it_lies_in_the_joint": {"method": "HSE06 plus r²SCAN's spin–orbit shift", "band_gap_eV": 0}, "bilayer": {"method": "HSE06 plus r²SCAN's spin–orbit shift", "band_gap_eV": 0}}, "structure_before_relaxing": {"lattice_angstrom": [[3.9924, 0.0, 0.0], [-1.9962, 3.4575, 0.0], [0.0, 0.0, 25.92]], "symbols": ["Hf", "Te", "Te", "Hf", "Te", "Te"], "positions_angstrom": [[0.0, 0.0, 9.444], [1.996, 1.153, 7.705], [0.0, 2.305, 11.183], [0.0, 0.0, 16.476], [1.996, 1.153, 14.737], [0.0, 2.305, 18.215]], "layer": [0, 0, 0, 1, 1, 1]}, "structure": {"lattice_angstrom": [[3.9779, 0.0, 0.0], [-1.9889, 3.4449, 0.0], [0.0, 0.0, 25.92]], "symbols": ["Hf", "Te", "Te", "Hf", "Te", "Te"], "positions_angstrom": [[0.0, 0.0, 9.575], [1.989, 1.148, 7.829], [0.0, 2.297, 11.316], [0.0, 0.0, 16.345], [1.989, 1.148, 14.604], [0.0, 2.297, 18.091]], "layer": [0, 0, 0, 1, 1, 1]}, "run_times": ["r²SCAN+rVV10 relaxation of the lattice in the DFT code, 2 runs (6 atoms): 55 to 125 s each on 4 vCPUs (AMD EPYC).", "r²SCAN+rVV10 relaxation, 3 runs (3 to 6 atoms): 10 to 29 s each on 4 vCPUs (AMD EPYC).", "r²SCAN+rVV10 single points, 6 runs (6 atoms): 58 to 315 s each on 4 vCPUs (AMD EPYC).", "r²SCAN+rVV10 band edges, 4 runs (3 to 6 atoms): 4 to 11 s each on 16 vCPUs (AMD EPYC, Intel Xeon).", "r²SCAN spin–orbit band edges, 2 runs (3 to 6 atoms): 29 to 33 s each on 16 vCPUs (AMD EPYC, Intel Xeon).", "HSE06 band edges, 2 runs (3 to 6 atoms): 15 to 35 s each on 16 vCPUs (AMD EPYC)."]}